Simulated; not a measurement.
{"formula": "Li2RhF6", "space_group": "P4_2/mnm", "property": "Bader charges", "method": {"name": "r²SCAN, with Bader's analysis of the density", "program": "our DFT code", "known_error": "In our tests on over 100 crystals, our DFT code's and VASP's mean charges of an element differed by 0.01 e in the median, and by about 0.3 e at most, in perchlorates, where our DFT code's match a calculation with all the electrons."}, "notes": ["A Bader charge is not an oxidation state: in a salt it's usually smaller, and in an alloy it also counts how the atoms share the space.", "Our own script averages the atoms' charges, and gives any maximum of the density on a bond between two like atoms of a non-metal or metalloid to those atoms.", "The remaining notes are on the crystal's structure and ground state.", "r²SCAN can choose the wrong magnetic order, or give one to a crystal that really has none."], "caution": "The crystal's structure or ground state is in some doubt; see the notes after the results.", "values": {"mean_charges_e": {"Li": 0.92, "Rh": 2.03, "F": -0.65}, "mean_basin_volumes_Å3": {"Li": 2.9, "Rh": 10.4, "F": 13.3}}, "structure": {"cell": {"a": 4.609, "c": 9.041}, "sites": [["Li", "4e", 0, 0, 0.3335], ["Rh", "2a", 0, 0, 0], ["F", "4f", 0.2917, 0.2917, 0], ["F", "8j", 0.3042, 0.3042, 0.3401]], "relaxed_in": "r²SCAN", "starting_structure": "a measured one from the Crystallography Open Database"}, "ground_state": {"method": "r²SCAN", "program": "our DFT code", "energy_above_hull_meV_per_atom": 0, "magnetic_order": "ferromagnetic", "kind_of_order_is_decided_in_this_method": false}, "notes_on_the_results": {"notes": ["The remaining notes are on the crystal's structure and ground state.", "The magnetic order is undecided, since the lowest states are too close to rank with confidence.", "The gap depends on the order: in r²SCAN and on the same k-points, another state, with opposed spins and no net moment, has a gap that is 0.16 eV wider.", "Without a U, the gap in r²SCAN of a compound with moments on an open d shell can be several times too narrow.", "The ground state leaves out spin–orbit coupling, which is strong on Rh, and can change or remove the moments, and with them the order and any gap."]}, "run_times": {"this_property": ["Our DFT code, r²SCAN single point with Bader charges (18 atoms, 192 k-points, spin-polarised): 36 s on 4 vCPUs (AMD EPYC)."]}}